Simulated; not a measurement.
{"formula": "BiZn2VO6", "space_group": "P-1", "property": "point defect", "of": {"defect": "Si on V's site"}, "method": {"name": "r²SCAN supercell at one k-point, searched from several starting structures in PBEsol, relaxed in VASP, given its energies by single points in our DFT code, corrected for its size, and set against HSE06's band edges", "program": "VASP 6.6.1 for the supercells' structures, with our DFT code for their energies, our DFT code for the band edges and the permittivity, and pydefect 0.10.1 for the correction", "known_error": "Twenty-four acceptors' levels were 0.26 eV from measured ones on average, and mostly too deep, and localised holes were up to 0.8 eV too deep; formation energies were 0.5 eV off for Schottky and Frenkel pairs, nearly all in halides, and a like calculation of neutral oxygen vacancies was 0.8 eV off. All those tests but the oxygen vacancies' had VASP's energies for the supercells, and not our DFT code's. The cells weren't relaxed again in our DFT code, which would usually change the energies only slightly. A capture's relaxation and emission peak are more sensitive to that."}, "notes": ["Charges from +3 to −1 were calculated, in a supercell of 80 atoms whose images lie 10.5 Å apart. There, at one mean-value k-point, away from Γ, VASP relaxed 16 defect structures with PBEsol, and then, with r²SCAN, the best at each charge that the defect held. A relaxation stops, often at its first step in the second functional, once it is predicted to gain under 4 meV more in the first or 8 meV in the second, and that gain is counted. One that runs out of steps may have up to 50 meV left. The size correction (after Kumagai and Oba) uses a static permittivity of 12.7 to 18.4 by axis.", "Only the nearest neighbours are listed, so longer bonds may be left out. In such a compound of Bi and V, HSE06's gap may be too wide as well as too narrow, and the levels' depths err with it. The edges' error also passes into the formation energies of charged states, and of those with a shallow or localised carrier."], "caution": "Some of these results are doubtful; see the notes after them.", "structure": {"cell": {"a": 5.725, "b": 6.863, "c": 6.897, "alpha": 80.32, "beta": 79.11, "gamma": 80.56}, "sites": [["Bi", "2i", 0.2157, 0.2963, 0.2147], ["Zn", "2i", 0.2762, 0.9082, 0.5885], ["Zn", "2i", 0.2792, 0.3876, 0.6719], ["V", "2i", 0.2284, 0.8052, 0.1148], ["O", "2i", 0.009, 0.3131, 0.8941], ["O", "2i", 0.135, 0.6605, 0.6209], ["O", "2i", 0.1393, 0.9848, 0.279], ["O", "2i", 0.3373, 0.9058, 0.8823], ["O", "2i", 0.3581, 0.1904, 0.494], ["O", "2i", 0.4448, 0.6222, 0.1944]], "relaxed_in": "r²SCAN", "starting_structure": "a calculated one from the Materials Project"}, "values": {"host_band_gap_eV": 4.05, "stable_charges": [0, -1], "further_charges_may_be_stable": true, "transition_levels": [{"charges": "0/-1", "above_valence_band_eV": 0.9, "below_conduction_band_eV": 3.14, "kind": "hole localised at the defect"}], "formation_energy_with_fermi_level_at_valence_band_top_eV": {"+1": null, "0": 1.69, "-1": 2.59}, "formation_energy_with_fermi_level_in_mid_gap_eV": 0.57, "growth_for_these_energies": {"favours_the_defect": "most", "chemical_potentials_from_elements_at_0_K_eV": {"Si": -7.09, "V": -6.57}, "in_equilibrium_with": ["O₂ gas at 1000 K and 1 bar", "solid ZnO from the Materials Project", "solid BiVO₄ from the Materials Project", "solid Bi₄Si₃O₁₂ from the Materials Project", "solid Zn₂SiO₄ from the Materials Project"]}, "unpaired_electrons": {"0": 1, "-1": 0}, "capture_of_a_carrier": {"charge_before": 0, "captures": "electron", "zero_phonon_line_eV": 3.14, "relaxation_energy_eV": 0.83, "mean_phonon_energy_meV": 45, "huang_rhys_factor": 18.5, "classical_barrier_to_nonradiative_capture_eV": 1.61, "emission_peak_if_radiative_eV": 2.31, "emission_width_at_300_K_eV": 0.54}}, "ground_state": {"method": "r²SCAN", "program": "our DFT code", "energy_above_hull_meV_per_atom": 3, "magnetic_order": "none"}, "notes_on_the_results": {"notes": ["Aligned by the mean electrostatic potential, HSE06's valence-band top lies 0.59 eV below r²SCAN's, and its conduction-band bottom 0.47 eV above r²SCAN's, whose gap is 2.99 eV with the supercell's settings. These values leave out spin–orbit coupling, which narrows the ground state's gap by 0.03 eV. Unless it is said below, a deep level stays put while those edges move, so its depth changes by that edge's shift.", "The formation energies and levels are from single points in our DFT code with r²SCAN, at the same k-point, on the structures that VASP relaxed: the perfect cell's and the defect's at charges of +3, +2, +1 and −1, and also as the trapped hole distorts it. The elements' energies are our DFT code's too, as the chemical potentials are. The structures, the spins, the orbitals that decide which states count and the relaxation that follows a capture are VASP's. So are r²SCAN's own gap and band edges above, and the energy by which the perfect crystal traps a carrier, which therefore compares only roughly with the energies here.", "At the level (0/−1) the hole is localised on a single O (one with 1 Bi and 2 Zn neighbours). Its energy is taken from the orbital that it empties, in the distorted cell with that orbital filled, since r²SCAN would spread it out, and moves with the valence-band top from r²SCAN to HSE06. It isn't known whether the defect can turn positive, since no starting structure put a second hole into the first one's distortion.", "At a charge of −1, it has 4 O at 1.63 to 1.67 Å, where V had 4 O at 1.68 to 1.76 Å. At a charge of 0 the defect has the localised hole. 69% of its orbital is on one O, with 6% on one Bi nearby. The O's 2 bonds to Zn, of 1.91 to 1.96 Å, lengthen by between 0.04 and 0.09 Å, and its bond to Bi, of 2.17 Å, lengthens by 0.22 Å.", "At a charge of +1 it or the atoms near it can rearrange, but the best such structure that was found didn't come out stable: it has 5 O at 1.62 to 1.92 Å, where V had 4 O at 1.68 to 1.76 Å, and lies 1.1 Å off the site, and one O atom has moved 1.8 Å off its site, and two O have formed a bond of 1.54 Å.", "These energies put the crystal 3 meV per atom above its competing phases of other formulas, which is within the functional's error, so it is taken as level with them, which narrows the chemical potentials' range or fixes them.", "At a charge of 0 the defect can capture an electron from the conduction-band bottom, which frees 3.14 eV. The atoms then move, by 3.6 amu^½ Å in mass-weighted distance, and give 0.83 eV to phonons, so the emission peaks at 2.31 eV. Of that relaxation, 0.30 eV is the correction for the cell's size, mostly for the ions' polarisation beyond it. The motion and its forces are only those within the cell. By the forces that set off that motion, the phonons' mean energy is 45 meV, and so the Huang–Rhys factor is 18. That makes the band 0.46 eV wide at half its height in the cold, and 0.54 eV at 300 K. The two states' parabolas cross 1.6 eV up, which is the classical barrier to capture without light. Any error in HSE06's gap passes into these energies. Stiff modes rule the phonons' mean energy, so the Huang–Rhys factor is a lower bound. The electron is taken from its band's edge, though by this method it first traps itself in this crystal, by 0.60 eV, which would lower the zero-phonon line by as much. In our tests in GaN, this method's emission peaks were 0.15 to 0.9 eV too low.", "At a charge of +2, r²SCAN's own state would be stable. It is left out, since this method can't put a further hole's energy on the same footing as the trapped first one's, so the defect may well turn positive.", "A state at a charge of +2 isn't counted, since this method can't put a further, loosely held hole on the same footing as the trapped first one.", "By this method a hole also traps itself in the perfect crystal, by 0.45 eV, so no more than the rest of its depth binds it to the defect.", "O₂ is taken as no richer than at 1000 K and 1 bar, and all else is at 0 K. With the Fermi level less than 1.46 eV below the conduction-band bottom its energy is below zero, so it would form until it had pushed the Fermi level back.", "With two or more holes, this defect may have a lower structure than the search found, since two O atoms can then bond, and not every pair was tried. So the values that this is likeliest to change aren't given, and the others are for the structures that were found.", "The remaining notes are on the crystal's structure and ground state.", "Without spin–orbit coupling, a wide gap in r²SCAN of an oxide of Bi is typically within about 10% of the measured edge of absorption."]}, "run_times": {"this_property": ["Our DFT code, r²SCAN single point (20 atoms, 36 k-points): 10 s on 4 vCPUs (Intel Xeon Platinum 8488C).", "Our DFT code, HSE06 single point with band energies (20 atoms, 30 k-points, bands at 5 k-points): 3.4 min on 16 vCPUs (Intel Xeon).", "Our DFT code, r²SCAN single point with band energies (20 atoms, 80 k-points, bands at 4 k-points): 7 s on 16 vCPUs (Intel Xeon).", "Our DFT code, r²SCAN DFPT Γ-point phonons, permittivity and Born charges with their ground state (20 atoms, 36 k-points, further k-points of its own for the field's response): 37 s on 16 vCPUs (AMD EPYC).", "pydefect, finite-size charge corrections, 25 runs: 2 to 3 s each on 4 vCPUs, summing to 54 s.", "Our DFT code, r²SCAN single point, 6 runs (80 atoms, 1 k-point): from 22 s to 2.8 min (spin-polarised, charged cell) on 4 vCPUs (Intel Xeon), summing to 9.6 min.", "Our DFT code, r²SCAN single point with band energies (20 atoms, 80 k-points, bands at 14 k-points): 21 s on 4 vCPUs (AMD EPYC).", "Its runs, timed or not, include those on the perfect crystal, and any on an element, but not those behind its hull of competing phases."]}}